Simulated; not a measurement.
{"formula": "Sr2Rh3CuSn4", "space_group": "P-4m2", "property": "orbital make-up of the electronic states", "method": {"name": "r²SCAN, with Löwdin's projections of the states", "program": "our DFT code", "known_error": "In our tests on 61 crystals, our DFT code and VASP agreed within 0.05 eV on a centre and 1 point on a share nine times in ten, but another choice of orbitals often changes a share by 10 to 60% of itself, and typically moves a centre by 0.1 eV, or by 0.3 for an early metal's d and 0.7 for a metal's p."}, "notes": ["Our DFT code projects the states on free atoms' orbitals, made orthogonal by Löwdin's method, and our own script averages over energy, so counts and shares are approximate.", "A shell's centre is the mean energy of the middle 80% of its filled states, over all its element's atoms, and its marks are the means around their 10% and 90% points. Its count includes its share of the bonds, so a formally empty shell has one too.", "Energies are from the Fermi level, and states are counted down to −12 eV, or −17 for Sn 5s and Sn 5p. A shell may have gaps between its marks, so its centre is a mean and needn't be a level. Weight in a distant band can pull a mark far out, and the centre too.", "Densities of states are of both spins, and are converged to about 5%, except beside narrow peaks and in dips. Those at the Fermi level are averaged over about 0.1 eV, so beside a steep edge they take in its tail.", "The rest of the states lies in shells that aren't named, such as most elements' outer s, or in no orbital, as between the atoms. Most metals' empty p shells aren't projected on, so their neighbours' counts and shares take in part of that weight.", "The empty d shell of Sr is projected on for the shares, and not for the counts.", "The d shell of Sr is wide enough to take in part of the neighbours' states, so its weight at the Fermi level can be too high.", "These states are calculated without spin–orbit coupling, which would split Sn 5p."], "structure": {"cell": {"a": 4.615, "c": 10.478}, "sites": [["Sr", "2g", 0, 0.5, 0.2427], ["Rh", "1a", 0, 0, 0], ["Rh", "2g", 0, 0.5, 0.6277], ["Cu", "1b", 0.5, 0.5, 0], ["Sn", "1c", 0.5, 0.5, 0.5], ["Sn", "1d", 0, 0, 0.5], ["Sn", "2g", 0, 0.5, 0.8786]], "relaxed_in": "r²SCAN", "starting_structure": "a calculated one from the Alexandria database"}, "values": {"filled_shells": {"Rh 4d": {"electrons_per_atom": 8.6, "centre_eV": -2.25, "lower_mark_eV": -3.8, "upper_mark_eV": -0.9}, "Cu 3d": {"electrons_per_atom": 9.8, "centre_eV": -3.2, "lower_mark_eV": -3.8, "upper_mark_eV": -2.4}, "Sn 5s": {"electrons_per_atom": 1.5, "centre_eV": -7.72, "lower_mark_eV": -9.2, "upper_mark_eV": -3.4}, "Sn 5p": {"electrons_per_atom": 2.9, "centre_eV": -2.89, "lower_mark_eV": -5.2, "upper_mark_eV": -0.5}}, "states_at_the_fermi_level_per_eV_per_atom": 0.54, "mean_states_per_eV_per_atom_in_ranges_from_the_fermi_level": {"−1.5 to 0 eV": 0.61, "−0.3 to 0 eV": 0.61, "0 to 0.3 eV": 0.55, "0 to 1.5 eV": 0.44}, "shares_at_the_fermi_level_percent": {"Rh 4d": 35, "Sn 5p": 35, "Sr 4d": 16, "Sn 5s": 4, "Cu 3d": 2, "the rest": 7}, "states_at_the_fermi_level_per_eV_per_atom_of_its_element": {"Sr 4d": 0.44, "Rh 4d": 0.63, "Cu 3d": 0.11, "Sn 5s": 0.052, "Sn 5p": 0.47}}, "ground_state": {"method": "r²SCAN", "program": "our DFT code", "energy_above_hull_meV_per_atom": 42, "magnetic_order": "none"}, "notes_on_the_results": {"notes": ["Within 1.5 eV of the Fermi level the density of states, per eV and atom and averaged over about 0.1 eV, is highest (0.81) at the lower end of that range. Within 1.5 eV of the Fermi level it is lowest (0.35) at +1.35 eV."]}, "run_times": {"this_property": ["Our DFT code, r²SCAN single point with density of states, 2 runs (10 atoms, 256 k-points, 1,372-point k-mesh for the density of states): 36 to 42 s each on 16 vCPUs (AMD EPYC).", "Of these, the runs added for the analysis of the shells (methods run: r²SCAN) used 9.6 vCPU-minutes.", "Of these, the runs added for the analysis of the Fermi level (methods run: r²SCAN) used 11 vCPU-minutes.", "A calculation may also rest on runs that weren't added for it."]}}